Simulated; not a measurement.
{"formula": "YNi2Sn2", "space_group": "C2/m", "property": "Mössbauer parameters", "of": {"nucleus": "119Sn"}, "method": {"name": "r²SCAN", "program": "dft", "known_error": "In our tests its isomer shifts missed 27 measured ones by 0.12 mm/s on average, and its splittings were typically a quarter off, and too large for tin(II)."}, "notes": ["The parameters are for atoms at rest. Velocities are for the γ ray of 23.87 keV. The splitting has the sign of eQVzz, for the excited level's tabulated quadrupole moment Q of −132 mb (Stone, IAEA, INDC(NDS)-0833, 2021).", "The isomer shift is against CaSnO₃ or SnO₂, from the density at the nucleus by a straight line that is fitted to the measured shifts of 27 sites. How well it ranks similar crystals hasn't been tested.", "Spin–orbit coupling is left out, which can move the gradients at and beside Sn. In our tests it moved some heavy elements' by next to nothing, and Bi's in Bi₂Se₃ by over half.", "Where the asymmetry is near 1, the signs and Vzz's axis say little."], "values": {"sites": {"Sn": {"isomer_shift_mm_per_s": 1.71, "quadrupole_splitting_mm_per_s": -1.6, "Vzz_1e21_V_per_m2": 17.4, "asymmetry": 0.83, "Vzz_axis": "along a"}}}, "structure": {"cell": {"a": 10.352, "b": 4.139, "c": 4.76, "beta": 107.93}, "sites": [["Y", "2a", 0, 0, 0], ["Ni", "4i", 0.2635, 0, 0.8599], ["Sn", "4i", 0.352, 0, 0.4172]], "relaxed_in": "r²SCAN", "starting_structure": "a calculated one from the Alexandria database"}, "ground_state": {"method": "r²SCAN", "program": "dft", "energy_above_hull_meV_per_atom": 43, "magnetic_order": "none"}, "notes_on_the_results": {"notes": ["By Löwdin's projections, Sn's valence shell holds 1.40 s and 3.05 p electrons, of which the p orbital along the axis of Vzz holds 0.88 electrons, and the two across it 1.09 each on average. These counts move charge from anions to cations, so they compare only between sites with like neighbours, and to about 0.03 electron. In our tests such counts followed large changes of a gradient, but not always those of about 10%. In a few test crystals an s electron was worth about +3.6 mm/s of shift, and a p electron −0.4.", "The remaining notes are on the crystal's structure and ground state.", "Another structure of this formula, one built by analogy in space group P4/nmm, lies 29 meV per atom below the crystal."]}, "run_times": {"this_property": ["r²SCAN single point with electric field gradients, 2 runs (5 atoms): 25 s (2,000 k-points) and 32 s (4,080 k-points) on 16 vCPUs (Intel Xeon).", "r²SCAN single point (5 atoms, 864 k-points): 32 s on 4 vCPUs (Intel Xeon).", "Together these used 17 vCPU-minutes."]}}